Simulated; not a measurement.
{"formula": "Sr3Rh2O6", "space_group": "R-3c", "property": "refractive index and optical absorption", "method": {"name": "r²SCAN by independent particles, moved to HSE06's gap, without excitons, local fields, phonons or spin–orbit coupling", "program": "dft"}, "notes": ["If this gap lies between the filled and the empty d levels of Rh, excitations within that shell can absorb light far below it.", "The onsets share the error of HSE06's gap. In our tests on 13 compounds of Ru, Rh or Os without moments, to which it gave under 2.3 eV, HSE06's gap was always wider than the measured one, by 0.35 eV on average.", "Coordinates of k are in the reciprocal axes of the conventional cell.", "The remaining notes are on the crystal's structure and ground state.", "In our tests on compounds of Rh, Ir, Pd, Pt or Au with oxygen or a halogen, the gap in r²SCAN was typically 30 to 50% narrower than HSE06's, which may itself be too wide."], "caution": "Some of these results are doubtful; see the notes after them.", "values": {"refractive_index_at_long_wavelengths": 2.27, "electronic_permittivity": 5.16, "refractive_index_at_589_nm": 2.41, "refractive_index_at_589_nm_by_polarisation": {"across c": 2.23, "along c": 2.72}, "birefringence_at_long_wavelengths": 0.367, "birefringence_at_589_nm": 0.495, "abbe_number": null, "onset_of_direct_absorption_at_1_per_μm_eV": 2.71, "onset_above_band_gap_eV": 0.16, "onset_of_direct_absorption_at_10_per_μm_eV": 3.07, "direct_absorption_at_589_nm_per_μm": 0, "efficiency_of_an_ideal_solar_cell_0.5_μm_thick_by_direct_absorption_percent": 8.8}, "structure": {"cell": {"a": 9.473, "c": 11.416}, "sites": [["Sr", "18e", 0.3671, 0, 0.25], ["Rh", "6a", 0, 0, 0.25], ["Rh", "6b", 0, 0, 0], ["O", "36f", 0.0282, 0.1733, 0.3832]], "relaxed_in": "r²SCAN", "starting_structure": "a guess, made by putting other elements into another crystal's structure, and relaxing or resizing it with learned potentials"}, "ground_state": {"method": "r²SCAN", "program": "dft", "energy_above_hull_meV_per_atom": 16, "magnetic_order": "none"}, "notes_on_the_results": {"notes": ["The shift to HSE06's gap, of 1.42 eV, is probably set by d or f levels. It would then be false for the other transitions, and this spectrum far from the real one.", "Every transition is moved up by 1.42 eV, which makes the least direct gap 2.56 eV, as in HSE06. That is also its band gap, to within 0.02 eV.", "The transition across r²SCAN's least direct gap, at the zone-boundary point k = (0.5, 0.5, 0), is forbidden or nearly so: its Kane energy 2|p|²/m is under 0.01 eV. The first transition at that point whose mean Kane energy is 1 eV or more lies 3.05 eV higher.", "The polarisations' onsets lie close together: their spread, from where one reaches 1 per μm to where all do, is 0.02 eV.", "Up to 10 eV, the mean ε₂, smoothed, has 5 peaks, of which the lowest in energy and the most prominent are 5.4 at 3.7 eV, 3.6 at 5.9 eV, 7.6 at 6.7 eV and 7.3 at 7.3 eV.", "The mean index rises by 0.1625 from 656 to 486 nm, for an Abbe number of 8.7, which doesn't count, since the crystal absorbs at or near those wavelengths.", "Sunlight (AM1.5G) offers 5.7 mA/cm² above the band gap of 2.54 eV, of which a film 500 nm thick on a mirror, with no reflection at its front, absorbs 4.3. With only the radiative loss of a perfect absorber with that gap, a film's efficiency would be 8.8%. That is as uncertain as the absorption near the edge.", "The shift exceeds the gap that it corrects, so the strength of the absorption near the edge is uncertain.", "Spin–orbit coupling, which is left out, narrows the band gap by 0.06 eV, and may move the onsets by as much."], "on_the_method": {"known_error": "In our test on pyrite, in which so large a shift was set by d levels, this method put the edge of absorption over 1 eV too high."}}, "run_times": {"this_property": ["HSE06 single point with band energies (22 atoms, 54 k-points, bands at 3 k-points): 56 s on 16 vCPUs (AMD EPYC).", "r²SCAN single point with independent-particle optics, 2 runs (22 atoms, 54 k-points): 29 s (1 k-point for the optics, 79 empty bands) and 18 min (115 empty bands) on 4 vCPUs (AMD EPYC).", "Together these used 89 vCPU-minutes."]}}